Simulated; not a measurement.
{"formula": "ScNiSn", "space_group": "P-62m", "property": "surface energy and work function", "of": {"face": "(1 1 -2 1)", "terminations": ["Ni, with Sn at 0.10 Å beneath it as cut", "2 Ni, with 2 Sc at 0.26 Å beneath it as cut"]}, "method": {"name": "r²SCAN on a slab", "program": "dft", "known_error": "In our r²SCAN tests, work functions were 0.2 eV too low on average and up to 0.7 (37 faces of 16 crystals), and five elements' mean surface energies within 21% of measurement; compounds' are untested."}, "notes": ["The slab has no spin, so any moment that Ni would take up at the face is left out.", "The surface stress is rough: in our test on one face of a metal, it went from 0.8 to 1.9 N/m with the mesh and the thickness.", "The cut breaks 14.4 Sc–Sn (2.98 to 3.08 Å), 11.2 Sc–Ni (2.82 to 2.85 Å), 8.0 Ni–Sn (2.62 to 2.65 Å) and 4.8 Sc–Sc (3.53 Å) bonds per nm², for the two new faces together.", "The slab's two sides differ, so its energy and stress are their means, and any pair of numbers is in the order of the terminations.", "The slab is bare and stoichiometric. A learned potential (PET-OMat) chose its cut and starting positions, from which r²SCAN relaxed it, with its middle held. A reconstruction may have been missed, and no other thickness was tried.", "The values leave out spin–orbit coupling."], "structure": {"cell": {"a": 7.188, "c": 3.529}, "sites": [["Sc", "3f", 0.396, 0, 0], ["Ni", "1a", 0, 0, 0], ["Ni", "2d", "1/3", "2/3", 0.5], ["Sn", "3g", 0.7297, 0, 0.5]], "relaxed_in": "r²SCAN", "starting_structure": "a calculated one from the Materials Project", "slab": {"atoms": 45, "thickness_A": 12.6, "surface_cell": {"a": 8.01, "b": 8.01, "gamma": 102.0}}}, "values": {"mean_surface_energy_J_per_m2": 1.21, "work_function_eV": [4.37, 3.77], "mean_tensile_surface_stress_averaged_over_directions_N_per_m": 1.4, "outer_atoms_move_out_from_slab_middle_A": [{"Ni": -0.29}, {"Ni": -0.43}]}, "ground_state": {"method": "r²SCAN", "program": "dft", "energy_above_hull_meV_per_atom": 0, "magnetic_order": "none"}, "run_times": {"this_property": ["The learned potential PET-OMat, first guess at the structure, which DFT may not use (9 atoms): 10 s on 4 vCPUs (AMD EPYC).", "The learned potential PET-OMat, screening and relaxations of candidate slabs, 3 runs (at most 112 atoms): from 72 s (1 face) to 3.4 min (10 faces) on 16 vCPUs, summing to 6.0 min.", "r²SCAN relaxation in a fixed cell, 3 runs (cell with vacuum): from 52 s (27 atoms, 66 k-points, 4 steps) to 2.5 min (45 atoms, 25 k-points, 5 steps) on 16 vCPUs (Intel Xeon), summing to 4.5 min.", "r²SCAN single point, 3 runs (cell with vacuum): from 72 s (27 atoms, 128 k-points) to 4.7 min (45 atoms, 49 k-points) on 16 vCPUs (Intel Xeon), summing to 7.2 min.", "r²SCAN single point, 3 runs (9 atoms): from 2.8 min (1,274 k-points) to 3.1 min (1,520 k-points) on 4 vCPUs (Intel Xeon), summing to 8.9 min.", "Together these used 5.3 vCPU-hours.", "These runs were for 3 cuts of its faces together."]}}